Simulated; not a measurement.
{"formula": "FeRu3Ir4", "space_group": "C2/m", "property": "magnetic ground state among collinear orders", "method": {"name": "r²SCAN", "program": "dft", "known_error": "On metals of V to Ni other than oxides and halides in our tests, it told rightly whether a magnet has a net moment or is an antiferromagnet in 82 of 96, made strong magnets' net moments 14% too large on average, and gave moments to 13 of 22 that have no magnetic order. Its competing phases and elements may have used any of our builds. Put on one zero, their energies agreed within 0.13 meV per atom in nine of ten, but about one magnetic run in fifty ended in another state."}, "notes": ["The moments are spins alone, and a site's is that within a sphere whose radius is about 0.4 of its atom's shortest bond.", "A label such as Ru2 counts that element's sites, in the structure's order.", "The values with spin–orbit coupling rest on a further run, with no atom moved and the spins started along c. All the others leave it out.", "r²SCAN puts the magnetic metals Cr, Fe and Co too low in energy beside many of their compounds, so one that has been made can seem unstable, most of all where that element is among its competing phases.", "Plain r²SCAN's moments in the antiferromagnetic metals that we tested were about right where the measured ones are large, but 1 to 2 μB too high where those are about 2 μB or less. Plain r²SCAN also gives moments, small or large, to many metals that have no magnetic order."], "caution": "Some of these results are doubtful; see the notes after them.", "structure": {"cell": {"a": 17.651, "b": 2.694, "c": 4.644, "beta": 94.79}, "sites": [["Fe", "2a", 0, 0, 0], ["Ru", "2d", 0, 0.5, 0.5], ["Ru", "4i", 0.2483, 0, 0.7524], ["Ir", "4i", 0.1246, 0, 0.3777], ["Ir", "4i", 0.3751, 0, 0.1237]], "relaxed_in": "r²SCAN", "starting_structure": "a calculated one from the Alexandria database"}, "values": {"magnetic_order": "antiferromagnetic", "kind_of_order_is_decided_in_this_method": true, "net_moment_μB_per_formula_unit": 0.0, "site_moments_μB": {"Fe": [3.14, -3.14], "Ru2": [0.05, -0.05], "Ir2": [0.04, -0.04]}, "with_spin_orbit": {"sizes_of_spin_moments_μB": {"Fe": 3.13}}, "without_it_on_the_same_k_points": {"sizes_of_spin_moments_μB": {"Fe": 3.14}}, "list_of_orders": [{"order": "the ground state's order (spins opposed in none of the Fe–Fe pairs at 2.70 Å, all at 4.65 Å and none at 8.91 Å)", "energy_meV_per_magnetic_atom": -68}, {"order": "spins opposed in none of the Fe–Fe pairs at 2.70 Å, all at 4.65 Å and all at 8.91 Å", "energy_meV_per_magnetic_atom": -65}, {"order": "spins opposed in all of the Fe–Fe pairs at 2.70 Å, none at 4.65 Å and half at 8.91 Å", "energy_meV_per_magnetic_atom": -40}, {"order": "spins opposed in half of the Fe–Fe pairs at 2.70 Å, all at 4.65 Å and 1/4 at 8.91 Å", "energy_meV_per_magnetic_atom": -23}, {"order": "parallel spins", "energy_meV_per_magnetic_atom": 0}]}, "ground_state": {"method": "r²SCAN", "program": "dft", "energy_above_hull_meV_per_atom": 74}, "notes_on_the_results": {"notes": ["By their coarse meshes of k-points, the list's energies can be several meV off.", "Spins are parallel out to 2.69 Å, and opposed in all of the Fe–Fe pairs at 4.64 Å and in all at 5.37 Å. The spins form alternating (001) layers, 4.6 Å apart.", "This is the lowest state found from nine collinear starts. The list's distances and energies, per Fe, are from rougher runs with fewer k-points, on the structure relaxed from parallel spins. With the two compared states relaxed and with the full k-points, this state lies 64 meV per Fe below parallel spins. The list leaves out further states, from −3.9 up."]}}